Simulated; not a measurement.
{"formula": "KAuCl4", "space_group": "P2_1/c", "property": "band gap under pressure", "method": {"name": "r²SCAN+rVV10, from cells of slightly less and more volume with the shape and atoms relaxed, at 0 K", "program": "dft", "known_error": "In our tests of r²SCAN on nine mostly stiff crystals without moments, the gap's dE/d ln V was on average 1.0 eV from the measured one and its dE/dP 7 meV per GPa, though a soft crystal's error per GPa can be many times that."}, "notes": ["The slopes leave out spin–orbit coupling, which can change them.", "The remaining notes are on the crystal's structure and ground state.", "In our tests on compounds of Rh, Ir, Pd, Pt or Au with oxygen or a halogen, the gap in r²SCAN+rVV10 was typically 30 to 50% narrower than HSE06's, which may itself be too wide."], "structure": {"cell": {"a": 8.536, "b": 6.308, "c": 12.075, "beta": 96.06}, "sites": [["K", "4e", 0.2085, 0.0503, 0.6816], ["Au", "2a", 0, 0, 0], ["Au", "2b", 0.5, 0, 0], ["Cl", "4e", 0.0995, 0.5492, 0.6831], ["Cl", "4e", 0.1334, 0.7035, 0.9512], ["Cl", "4e", 0.3276, 0.2415, 0.4286], ["Cl", "4e", 0.492, 0.6589, 0.3281]], "relaxed_in": "r²SCAN+rVV10", "starting_structure": "a calculated one from the Materials Project"}, "values": {"gap_slope_with_pressure_meV_per_GPa": -89.3, "gap_slope_with_log_volume_eV": 1.43, "least_direct_gap_slope_with_log_volume_eV": 1.43, "hydrostatic_bulk_modulus_GPa": 16.0}, "ground_state": {"method": "r²SCAN+rVV10", "program": "dft", "energy_above_hull_meV_per_atom": 0, "band_gap_eV": 1.56, "band_gap_with_spin_orbit_eV": 1.57, "magnetic_order": "none"}, "notes_on_the_results": {"notes": ["With 2% less and more volume (steps of 0.02 in ln V), and the shape and atoms relaxed, the pressure changes by +0.34 and −0.30 GPa, which is a bulk modulus of 16.0 GPa. Each 1% of volume changes a by 0.43%, b by 0.29% and c by 0.28%, and the angles too.", "The r²SCAN+rVV10 gap changes by −27 meV when squeezed and by +30 meV when stretched, so dE/d ln V is 1.43 eV and dE/dP is −89.3 meV per GPa.", "The gap stays direct, so the least direct gap has nearly the same slope.", "The remaining notes are on the crystal's structure and ground state.", "The crystal's relaxation began in space group Pc with 24 atoms in the primitive cell, and ended within 0.03 Å of the higher symmetry of space group P2_1/c."]}, "run_times": {"this_property": ["r²SCAN+rVV10 relaxation in a fixed cell, 7 runs (24 atoms, 60 k-points): from 21 s (1 step) to 51 s (4 steps) on 16 vCPUs (Intel Xeon), summing to 4.5 min.", "r²SCAN+rVV10 single point with band energies, 3 runs (24 atoms, 18 k-points): from 11 s (bands at 26 k-points) to 23 s (bands at 38 k-points) on 16 vCPUs, summing to 51 s.", "Together these used 86 vCPU-minutes."]}}